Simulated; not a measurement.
{"formula": "Pd3CuAg2", "space_group": "P-3m1", "property": "relaxed structure and formation energy", "method": {"name": "r²SCAN", "program": "dft", "known_error": "On alloys and other crystals with few anions or none in our tests, it missed measured formation enthalpies by 0.05 eV per atom and volumes by 1.5% on average. Its competing phases and elements may have used any of our builds. Put on one zero, their energies agreed within 0.13 meV per atom in nine of ten, but about one magnetic run in fifty ended in another state."}, "notes": ["A learned potential took the relaxation's first steps, and DFT finished it. No distortion of lower symmetry was looked for, except any that an order of spins or orbitals brings, so the crystal may be unstable against one.", "The hull is built from a list of measured and predicted phases of these elements, in the same method. Most of those were relaxed by a learned potential and then loosely by DFT, which in a few left the potential's cell as it was.", "In our tests the cohesive energies of 22 transition metals missed by 0.4 eV per atom on average, and a compound carries its elements' errors in proportion.", "The states at the Fermi level are averaged over about 0.1 eV.", "A label such as Pd1 counts that element's sites, in the structure's order.", "The formation energy is relative to fcc Pd (ferromagnetic in r²SCAN, unlike the real metal; the moments lower that metal by about 10 meV per Pd atom), fcc Cu and fcc Ag.", "Our list of phases has no other structure of this formula, so none was compared."], "values": {"formation_energy_eV_per_atom": -0.071, "energy_above_hull_meV_per_atom": 21, "cohesive_energy_eV_per_atom": 3.73, "band_gap_eV": 0.0, "states_at_fermi_level_per_eV_per_atom": 0.46, "unenhanced_sommerfeld_coefficient_mJ_per_K2_per_mol_of_atoms": 1.1, "density_g_per_cm3": 10.97, "volume_Å3_per_atom": 15.11, "magnetic_order": "none", "dimensions_of_bonding": 3, "is_polar": false, "nearest_neighbours_Å": {"Pd–Cu": 2.6, "Ag–Ag": 2.79, "Pd–Pd": 2.79}, "neighbours": {"Pd1": "6 Pd at 2.79 Å and 6 Ag at 2.83 Å [cuboctahedron]", "Pd2": "3 Cu at 2.60 Å, 6 Pd at 2.79 Å and 3 Ag at 2.84 Å [cuboctahedron]", "Cu": "6 Pd at 2.60 Å and 6 Cu at 2.79 Å [cuboctahedron]", "Ag": "6 Ag at 2.79 Å and 6 Pd (3 at 2.83 and 3 at 2.84 Å) [cuboctahedron]"}, "lowest_mixture_of_other_formulas": [{"formula": "PdAg", "space_group": "R-3m", "share_of_atoms": 0.667, "formation_energy_eV_per_atom": -0.076, "structure_is_from": "the Materials Project"}, {"formula": "PdCu", "space_group": "Pm-3m", "share_of_atoms": 0.333, "formation_energy_eV_per_atom": -0.124, "structure_is_from": "the Materials Project"}], "energy_above_that_mixture_meV_per_atom": 21}, "structure": {"cell": {"a": 2.793, "c": 13.417}, "sites": [["Pd", "1a", 0, 0, 0], ["Pd", "2d", "1/3", "2/3", 0.348], ["Cu", "1b", 0, 0, 0.5], ["Ag", "2d", "1/3", "2/3", 0.8264]], "relaxed_in": "r²SCAN", "before_relaxation": {"source": "a calculated one from the Open Quantum Materials Database", "space_group": "P-3m1", "cell": {"a": 2.821, "c": 13.626}, "sites": [["Pd", "1a", 0, 0, 0], ["Pd", "2d", "1/3", "2/3", 0.348], ["Cu", "1b", 0, 0, 0.5], ["Ag", "2d", "1/3", "2/3", 0.8261]]}}, "notes_on_the_results": {"notes": ["No lower state came from starting with parallel spins."]}, "run_times": {"relaxation_and_ground_state": ["The learned potential PET-MAD, first guess at the structure, which DFT may not use (6 atoms): 18 s on 4 vCPUs (AMD EPYC).", "r²SCAN single point, 5 runs (6 atoms): from 7 s (441 k-points, light settings) to 15 s (441 k-points, spin-polarised, light settings) on 4 vCPUs, summing to 58 s.", "r²SCAN relaxation (6 atoms, 441 k-points, 6 steps): 17 s on 4 vCPUs (AMD EPYC).", "r²SCAN single point with band energies (6 atoms, 576 k-points, bands at 231 k-points): 24 s on 4 vCPUs (AMD EPYC).", "Together these used 7.8 vCPU-minutes."]}}